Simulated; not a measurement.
{"material": "NbRh₃ on AlGaN₂(000-1)", "family": "contacts to nitride semiconductors", "design": {"semiconductor": "AlGaN2", "face": "(000-1)", "contact": "NbRh3"}, "name": "NbRh₃ on AlGaN₂(000-1)", "semiconductor": "AlGaN2", "semiconductor_face": "(000-1)", "contact": "NbRh3", "contact_structure": "relaxed from COD 1539040", "contact_space_group": "Pm-3m", "spin": "none, so any magnetic order is left out", "terminating_element": null, "segregated_element": null, "method": "Periodic cells of alternating semiconductor and contact, each with two interfaces and its own orientation of the contact, which takes the strain. The learned potential PET-MAD chose each cell's endings and arrangement. Our DFT code then relaxed all but the semiconductor's middle in r²SCAN (PAW, 480 eV). A barrier joins r²SCAN's Fermi level to the bulk's HSE06 band edges through the electrostatic potential in that middle, with spin–orbit coupling in the valence edge. It is the named face's, and the interface energy is the mean of that face's and the opposite one's. The interface energy is against the bulk semiconductor and the strained contact, whose strain energy is the learned potential's, at the chemical potentials given, which are in the middle of any range that is left free, and against the pure element for any added atoms. That with no reservoir has each cell at the potentials that favour it least, of those that the two crystals allow with the difference between the two mixed elements held as given. A relaxation has settled once its forces are under 0.12 eV/Å and the next step promises under 0.03 eV, or once they are under 0.35 eV/Å and two steps have gained under 0.03 eV.", "check_against_measurements": {"summary": "This method failed its comparison with measurements on such contacts. Against published electron barriers of 13 contacts on GaN and AlN, it was 1.16 eV off (root mean square), though studies of n-type and p-type layers differ by more than that among themselves. Within one study, the difference between two contacts was 1.00 eV off, which is worse than the 0.42 eV of predicting none. AlGaN₂, BN, most compounds and interface energies are unchecked. That comparison came before the search was made to favour stoichiometric faces, and a rerun of most of its cases was still worse than predicting none. The calculated gaps of GaN and AlN are 3.15 and 5.61 eV, against a measured 3.43 (Liu et al., MRS Proceedings) and 6.02 (Physical Review B 82, 075208, 2010). So these values are this method's, and aren't known to be a real contact's.", "properties": {}}, "notes": ["across this face the ordered alloy is a stack of pure planes, and each face is tried with only three of its four endings, so which parent compound's layer the contact meets, and a surplus of up to a plane, needn't be a preference", "on this polar face the barrier is rough, as the potential's slope in the semiconductor's middle is followed in a straight line to the face", "every interface is clean and at 0 K; the search lets the outer 3 to 4 Å of each crystal mix, which for a reactive metal can take up most or all of the contact, as that may be only 11 Å thick", "the search is short and can miss the lowest arrangement, and the barriers have no image lowering or band bending", "the k-mesh is shifted to leave out the zone's centre, so states at a band's very edge aren't sampled; a negative barrier means that the Fermi level lies in the band, and its size is rough", "VASP supplied the band edges' small steps from the k-mesh to the true extrema, and the spin–orbit shift", "the two mixed elements' chemical potentials differ as the energies of formation of AlN and GaN do, or as nearly as the contact allows", "in choosing the cells, any more or less N than a stoichiometric face has was priced at whichever end of the semiconductor's range of chemical potentials favours it least", "AlGaN₂ is an ordered crystal, which stands for the alloy with equal parts", "the search could add or remove outer atoms, so the element that meets the contact needn't be the one that usually ends this face"], "electron_barrier_eV": 1.84, "hole_barrier_eV": 2.34, "hse06_band_gap_eV": 4.18, "interface_energy_J_per_m2": 2.23, "interface_energy_with_no_reservoir_J_per_m2": 2.5, "values_are": "means over the cells", "cells_without_a_result": 0, "barrier_standard_error_eV": 0.19, "barrier_standard_error_is": "from the 0.27 eV by which such a contact's cells usually scatter", "chemical_potentials_against_the_elements_eV": {"Al": -2.6, "Ga": -0.65, "N": -0.65, "Nb": -1.15, "Rh": -0.38}, "cells": [{"contact_face": "(111)", "contact_strains_percent": [-0.4, -0.4], "area_angstrom2": 25.7, "formula": "Al12Ga13N25Nb6Rh18", "electron_barrier_eV": 1.81, "hole_barrier_eV": 2.38, "interface_energy_J_per_m2": 2.43, "rough_electron_barrier_at_the_opposite_face_eV": 1.78, "k_mesh": [6, 6, 1], "largest_force_eV_per_angstrom": 0.103, "relaxation_settled": true, "thickest_mixed_layer_angstrom": 0.0, "contact_atoms": 24, "contact_atoms_over_3.6_angstrom_from_the_semiconductors": 16, "structure_from_the_learned_potential": {"lattice_angstrom": [[4.718, 2.724, 0.0], [-4.718, 2.724, 0.0], [0.652, -0.424, 35.158]], "species": ["Rh", "Nb", "Rh", "Rh", "Rh", "Rh", "Nb", "Rh", "N", "Ga", "Ga", "N", "N", "N", "Ga", "Ga", "Al", "Al", "Al", "N", "N", "N", "Ga", "Ga", "Ga", "N", "N", "N", "Al", "Al", "Al", "N", "N", "N", "Ga", "Ga", "Ga", "N", "N", "N", "Al", "Al", "Al", "N", "N", "N", "Ga", "Ga", "Ga", "N", "N", "N", "Al", "Al", "Al", "N", "N", "N", "Nb", "Rh", "Rh", "Rh", "Rh", "Rh", "Rh", "Nb", "Nb", "Rh", "Rh", "Rh", "Nb", "Rh", "Rh", "Rh"], "cartesian_positions_angstrom": [[0.931, 2.212, -13.797], [0.924, 4.97, -13.725], [3.272, 3.573, -13.782], [-1.46, 3.598, -13.81], [0.126, 3.589, -11.642], [0.118, 0.981, -11.526], [2.489, 2.229, -11.501], [-2.12, 2.275, -11.571], [3.211, 3.508, -10.093], [0.94, 4.9, -9.838], [-1.553, 0.898, -8.089], [-0.06, 5.479, -7.215], [1.609, 2.716, -7.318], [-1.545, 2.697, -7.329], [1.563, 0.882, -7.865], [0.018, 3.647, -7.902], [-1.563, 2.71, -5.389], [-0.018, 0.008, -5.343], [1.589, 2.726, -5.385], [-3.137, 3.629, -4.833], [-1.583, 0.914, -4.801], [0.005, 3.624, -4.83], [-3.145, 3.632, -2.846], [-1.573, 0.908, -2.846], [0.0, 3.632, -2.846], [-1.573, 2.724, -2.178], [0.0, 0.0, -2.178], [1.573, 2.724, -2.178], [-1.573, 2.724, -0.286], [0.0, 0.0, -0.286], [1.573, 2.724, -0.286], [-3.145, 3.632, 0.286], [-1.573, 0.908, 0.286], [0.0, 3.632, 0.286], [-3.145, 3.632, 2.252], [-1.573, 0.908, 2.252], [0.0, 3.632, 2.252], [-1.573, 2.724, 2.919], [0.0, 0.0, 2.919], [1.573, 2.724, 2.919], [-1.572, 2.725, 4.805], [0.001, 0.0, 4.805], [1.574, 2.725, 4.805], [-3.147, 3.633, 5.394], [-1.571, 0.909, 5.394], [0.0, 3.63, 5.394], [-1.566, 0.914, 7.342], [0.0, 3.626, 7.342], [1.567, 0.913, 7.342], [-1.584, 2.733, 8.028], [-0.001, 5.436, 8.027], [1.585, 2.732, 8.028], [-1.63, 2.76, 9.901], [0.0, 5.38, 9.9], [1.635, 2.759, 9.9], [0.008, 3.547, 10.489], [1.495, 0.947, 10.491], [-1.499, 0.956, 10.49], [0.006, 1.814, 12.141], [-2.426, 3.229, 12.528], [-0.005, 4.452, 12.527], [2.441, 3.214, 12.527], [-0.82, 3.136, 14.662], [-0.724, 0.441, 14.658], [1.561, 1.874, 14.662], [1.576, 4.543, 14.662], [-1.57, 4.541, 16.879], [-1.564, 1.812, 16.91], [0.787, 3.178, 16.918], [-3.925, 3.185, 16.909], [0.007, 1.824, 19.128], [0.005, 4.542, 19.138], [-2.357, 3.178, 19.128], [2.367, 3.18, 19.144]]}, "structure_relaxed_in_r2scan": {"lattice_angstrom": [[4.718, 2.724, 0.0], [-4.718, 2.724, 0.0], [0.642, -0.453, 35.168]], "species": ["Rh", "Nb", "Rh", "Rh", "Rh", "Rh", "Nb", "Rh", "N", "Ga", "Ga", "N", "N", "N", "Ga", "Ga", "Al", "Al", "Al", "N", "N", "N", "Ga", "Ga", "Ga", "N", "N", "N", "Al", "Al", "Al", "N", "N", "N", "Ga", "Ga", "Ga", "N", "N", "N", "Al", "Al", "Al", "N", "N", "N", "Ga", "Ga", "Ga", "N", "N", "N", "Al", "Al", "Al", "N", "N", "N", "Nb", "Rh", "Rh", "Rh", "Rh", "Rh", "Rh", "Nb", "Nb", "Rh", "Rh", "Rh", "Nb", "Rh", "Rh", "Rh"], "cartesian_positions_angstrom": [[0.946, 2.242, -13.802], [0.934, 4.996, -13.732], [3.287, 3.604, -13.81], [-1.458, 3.616, -13.822], [0.131, 3.619, -11.641], [0.121, 0.999, -11.573], [2.516, 2.269, -11.505], [-2.113, 2.28, -11.611], [3.182, 3.491, -10.066], [0.974, 4.979, -9.858], [-1.558, 0.89, -8.077], [-0.064, 5.464, -7.199], [1.598, 2.708, -7.312], [-1.531, 2.698, -7.319], [1.562, 0.871, -7.885], [0.026, 3.652, -7.955], [-1.559, 2.712, -5.402], [-0.02, 0.003, -5.346], [1.582, 2.722, -5.4], [-3.137, 3.627, -4.816], [-1.586, 0.914, -4.788], [0.005, 3.622, -4.807], [-3.145, 3.632, -2.846], [-1.573, 0.908, -2.846], [0.0, 3.632, -2.846], [-1.573, 2.724, -2.178], [0.0, 0.0, -2.178], [1.573, 2.724, -2.178], [-1.573, 2.724, -0.286], [0.0, 0.0, -0.286], [1.573, 2.724, -0.286], [-3.145, 3.632, 0.286], [-1.573, 0.908, 0.286], [0.0, 3.632, 0.286], [-3.145, 3.632, 2.252], [-1.573, 0.908, 2.252], [0.0, 3.632, 2.252], [-1.573, 2.724, 2.919], [0.0, 0.0, 2.919], [1.573, 2.724, 2.919], [-1.573, 2.724, 4.814], [0.0, -0.0, 4.814], [1.573, 2.724, 4.814], [-3.146, 3.633, 5.385], [-1.571, 0.909, 5.385], [0.0, 3.63, 5.385], [-1.568, 0.911, 7.35], [0.001, 3.627, 7.349], [1.569, 0.91, 7.35], [-1.579, 2.729, 8.007], [-0.001, 5.44, 8.006], [1.58, 2.728, 8.007], [-1.625, 2.755, 9.904], [-0.001, 5.386, 9.903], [1.627, 2.753, 9.904], [0.007, 3.565, 10.464], [1.512, 0.936, 10.459], [-1.517, 0.946, 10.46], [-0.002, 1.814, 12.184], [-2.438, 3.234, 12.521], [-0.007, 4.442, 12.517], [2.448, 3.224, 12.522], [-0.816, 3.151, 14.665], [-0.736, 0.445, 14.659], [1.573, 1.863, 14.664], [1.576, 4.542, 14.626], [-1.568, 4.546, 16.891], [-1.566, 1.813, 16.907], [0.784, 3.178, 16.916], [-3.921, 3.187, 16.902], [0.008, 1.816, 19.1], [0.002, 4.541, 19.14], [-2.361, 3.18, 19.126], [2.358, 3.182, 19.146]]}}, {"contact_face": "(100)", "contact_strains_percent": [-0.4, -4.1], "area_angstrom2": 42.8, "formula": "Al20Ga20N41Nb12Rh30", "electron_barrier_eV": 1.88, "hole_barrier_eV": 2.3, "interface_energy_J_per_m2": 2.02, "rough_electron_barrier_at_the_opposite_face_eV": 2.28, "k_mesh": [6, 4, 1], "largest_force_eV_per_angstrom": 0.138, "relaxation_settled": true, "thickest_mixed_layer_angstrom": 0.0, "contact_atoms": 42, "contact_atoms_over_3.6_angstrom_from_the_semiconductors": 29, "structure_from_the_learned_potential": {"lattice_angstrom": [[4.718, 2.724, 0.0], [-6.291, 5.448, 0.0], [-4.5, -0.301, 34.909]], "species": ["Rh", "Rh", "Rh", "Rh", "Rh", "Rh", "Rh", "Rh", "Rh", "Nb", "Nb", "Nb", "N", "N", "Ga", "Ga", "Ga", "Ga", "N", "N", "Ga", "N", "N", "Al", "Al", "Al", "Al", "Al", "N", "N", "N", "N", "N", "Ga", "Ga", "Ga", "Ga", "Ga", "N", "N", "N", "N", "N", "Al", "Al", "Al", "Al", "Al", "N", "N", "N", "N", "N", "Ga", "Ga", "Ga", "Ga", "Ga", "N", "N", "N", "N", "N", "Al", "Al", "Al", "Al", "Al", "N", "N", "N", "N", "N", "Ga", "Ga", "Ga", "Ga", "Ga", "N", "N", "N", "N", "N", "Al", "Al", "Al", "Al", "Al", "N", "N", "N", "N", "N", "Rh", "Nb", "Nb", "Nb", "Rh", "Rh", "Rh", "Rh", "Rh", "Rh", "Rh", "Rh", "Nb", "Nb", "Nb", "Rh", "Rh", "Rh", "Rh", "Rh", "Rh", "Rh", "Rh", "Rh", "Nb", "Nb", "Nb", "Rh", "Rh", "Rh"], "cartesian_positions_angstrom": [[-3.654, 4.39, -12.51], [0.032, 3.47, -12.552], [-4.946, 6.653, -12.472], [-1.278, 5.737, -12.484], [-2.588, 7.981, -12.499], [2.378, 4.821, -12.507], [-0.774, 7.551, -10.463], [-1.915, 3.885, -10.564], [2.033, 3.064, -10.487], [0.485, 5.29, -10.557], [-0.427, 1.681, -10.606], [-3.125, 6.161, -10.575], [0.023, 3.476, -9.644], [-3.115, 5.488, -7.376], [-1.495, 6.418, -8.063], [-3.051, 3.666, -8.072], [1.514, 0.872, -8.021], [-0.006, 3.594, -7.728], [0.049, 5.482, -7.324], [-6.33, 5.461, -7.256], [3.068, 3.571, -7.995], [1.566, 2.655, -7.216], [-1.605, 2.671, -7.239], [-3.136, 5.462, -5.427], [-1.595, 2.709, -5.357], [0.011, 5.475, -5.393], [-0.006, 0.005, -5.37], [1.582, 2.699, -5.341], [-4.712, 6.338, -4.804], [-3.147, 3.651, -4.817], [-1.572, 6.356, -4.824], [3.141, 3.626, -4.787], [-0.004, 3.638, -4.832], [-4.718, 6.356, -2.846], [-3.145, 3.632, -2.846], [-1.573, 6.356, -2.846], [3.145, 3.632, -2.846], [0.0, 3.632, -2.846], [-3.145, 5.448, -2.178], [-1.573, 2.724, -2.178], [0.0, 5.448, -2.178], [0.0, 0.0, -2.178], [1.573, 2.724, -2.178], [-3.145, 5.448, -0.286], [-1.573, 2.724, -0.286], [0.0, 5.448, -0.286], [0.0, 0.0, -0.286], [1.573, 2.724, -0.286], [-4.718, 6.356, 0.286], [-3.145, 3.632, 0.286], [-1.573, 6.356, 0.286], [3.145, 3.632, 0.286], [0.0, 3.632, 0.286], [-4.718, 6.356, 2.252], [-3.145, 3.632, 2.252], [-1.573, 6.356, 2.252], [3.145, 3.632, 2.252], [0.0, 3.632, 2.252], [-3.145, 5.448, 2.919], [-1.573, 2.724, 2.919], [0.0, 5.448, 2.919], [0.0, 0.0, 2.919], [1.573, 2.724, 2.919], [-3.143, 5.449, 4.801], [-1.568, 2.722, 4.807], [0.002, 5.443, 4.808], [-0.003, 0.005, 4.808], [1.573, 2.728, 4.807], [-4.716, 6.36, 5.383], [-3.141, 3.631, 5.383], [-1.571, 6.357, 5.38], [3.139, 3.634, 5.41], [-0.001, 3.625, 5.411], [1.574, 0.921, 7.326], [-3.135, 3.629, 7.326], [-1.562, 6.364, 7.323], [3.131, 3.636, 7.377], [-0.005, 3.618, 7.377], [0.013, 5.456, 7.992], [0.012, 0.01, 7.993], [-3.147, 5.449, 7.991], [1.565, 2.706, 8.075], [-1.593, 2.728, 8.074], [-3.082, 5.484, 9.845], [0.005, 5.492, 9.86], [-6.25, 5.431, 9.861], [1.566, 2.704, 9.978], [-1.594, 2.728, 9.978], [-1.553, 6.367, 10.373], [-0.02, 3.695, 10.444], [3.191, 3.584, 10.448], [-3.192, 3.693, 10.571], [-4.686, 6.285, 10.571], [-1.59, 6.348, 12.502], [-4.08, 4.907, 12.426], [-0.198, 3.982, 12.503], [3.353, 3.277, 12.504], [-2.626, 2.8, 12.591], [1.112, 1.772, 12.595], [1.576, 3.632, 14.471], [-0.784, 2.27, 14.47], [-3.407, 6.786, 14.484], [-2.115, 4.548, 14.484], [0.228, 5.892, 14.497], [-5.791, 5.421, 14.5], [-3.945, 4.986, 16.464], [-0.286, 4.081, 16.472], [3.393, 3.157, 16.473], [-1.588, 6.344, 16.467], [-2.634, 2.711, 16.458], [1.034, 1.81, 16.458], [-3.423, 6.797, 18.439], [0.247, 5.889, 18.444], [-0.8, 2.26, 18.431], [-2.111, 4.528, 18.442], [1.56, 3.62, 18.441], [-5.785, 5.437, 18.444], [-3.948, 4.985, 20.388], [-0.28, 4.074, 20.396], [3.394, 3.169, 20.402], [-1.596, 6.343, 20.424], [-2.626, 2.711, 20.417], [1.032, 1.807, 20.424]]}, "structure_relaxed_in_r2scan": {"lattice_angstrom": [[4.718, 2.724, 0.0], [-6.291, 5.448, 0.0], [-4.483, -0.253, 34.877]], "species": ["Rh", "Rh", "Rh", "Rh", "Rh", "Rh", "Rh", "Rh", "Rh", "Nb", "Nb", "Nb", "N", "N", "Ga", "Ga", "Ga", "Ga", "N", "N", "Ga", "N", "N", "Al", "Al", "Al", "Al", "Al", "N", "N", "N", "N", "N", "Ga", "Ga", "Ga", "Ga", "Ga", "N", "N", "N", "N", "N", "Al", "Al", "Al", "Al", "Al", "N", "N", "N", "N", "N", "Ga", "Ga", "Ga", "Ga", "Ga", "N", "N", "N", "N", "N", "Al", "Al", "Al", "Al", "Al", "N", "N", "N", "N", "N", "Ga", "Ga", "Ga", "Ga", "Ga", "N", "N", "N", "N", "N", "Al", "Al", "Al", "Al", "Al", "N", "N", "N", "N", "N", "Rh", "Nb", "Nb", "Nb", "Rh", "Rh", "Rh", "Rh", "Rh", "Rh", "Rh", "Rh", "Nb", "Nb", "Nb", "Rh", "Rh", "Rh", "Rh", "Rh", "Rh", "Rh", "Rh", "Rh", "Nb", "Nb", "Nb", "Rh", "Rh", "Rh"], "cartesian_positions_angstrom": [[-3.676, 4.334, -12.474], [-0.005, 3.408, -12.547], [-4.982, 6.587, -12.436], [-1.306, 5.685, -12.452], [-2.632, 7.924, -12.472], [2.345, 4.757, -12.483], [-0.826, 7.478, -10.435], [-1.922, 3.819, -10.557], [1.979, 2.999, -10.475], [0.451, 5.215, -10.541], [-0.451, 1.648, -10.595], [-3.173, 6.081, -10.525], [-0.006, 3.411, -9.598], [-3.105, 5.488, -7.392], [-1.484, 6.436, -8.079], [-3.05, 3.661, -8.088], [1.52, 0.888, -8.038], [-0.009, 3.591, -7.701], [0.047, 5.486, -7.317], [-6.319, 5.476, -7.255], [3.072, 3.58, -7.997], [1.576, 2.663, -7.204], [-1.615, 2.679, -7.222], [-3.131, 5.467, -5.443], [-1.596, 2.715, -5.356], [0.013, 5.483, -5.403], [-0.0, 0.012, -5.38], [1.588, 2.706, -5.342], [-4.705, 6.342, -4.8], [-3.146, 3.66, -4.809], [-1.57, 6.363, -4.82], [3.147, 3.632, -4.777], [-0.0, 3.646, -4.817], [-4.718, 6.356, -2.846], [-3.145, 3.632, -2.846], [-1.573, 6.356, -2.846], [3.145, 3.632, -2.846], [0.0, 3.632, -2.846], [-3.145, 5.448, -2.178], [-1.573, 2.724, -2.178], [0.0, 5.448, -2.178], [0.0, 0.0, -2.178], [1.573, 2.724, -2.178], [-3.145, 5.448, -0.286], [-1.573, 2.724, -0.286], [0.0, 5.448, -0.286], [0.0, 0.0, -0.286], [1.573, 2.724, -0.286], [-4.718, 6.356, 0.286], [-3.145, 3.632, 0.286], [-1.573, 6.356, 0.286], [3.145, 3.632, 0.286], [0.0, 3.632, 0.286], [-4.718, 6.356, 2.252], [-3.145, 3.632, 2.252], [-1.573, 6.356, 2.252], [3.145, 3.632, 2.252], [0.0, 3.632, 2.252], [-3.145, 5.448, 2.919], [-1.573, 2.724, 2.919], [0.0, 5.448, 2.919], [0.0, 0.0, 2.919], [1.573, 2.724, 2.919], [-3.141, 5.451, 4.808], [-1.567, 2.724, 4.812], [0.004, 5.446, 4.814], [-0.001, 0.006, 4.814], [1.575, 2.73, 4.812], [-4.714, 6.363, 5.377], [-3.137, 3.633, 5.378], [-1.568, 6.359, 5.377], [3.143, 3.636, 5.401], [0.002, 3.629, 5.402], [1.579, 0.925, 7.33], [-3.128, 3.63, 7.332], [-1.557, 6.366, 7.333], [3.14, 3.64, 7.374], [0.002, 3.625, 7.374], [0.02, 5.456, 7.984], [0.016, 0.014, 7.982], [-3.142, 5.451, 7.974], [1.573, 2.718, 8.054], [-1.578, 2.729, 8.058], [-3.08, 5.489, 9.845], [0.016, 5.5, 9.874], [-6.24, 5.44, 9.871], [1.576, 2.707, 9.969], [-1.586, 2.738, 9.975], [-1.543, 6.376, 10.343], [-0.01, 3.7, 10.46], [3.193, 3.588, 10.459], [-3.17, 3.697, 10.536], [-4.679, 6.307, 10.532], [-1.631, 6.323, 12.47], [-3.993, 4.941, 12.463], [-0.236, 3.979, 12.519], [3.333, 3.243, 12.518], [-2.656, 2.767, 12.557], [1.068, 1.739, 12.554], [1.552, 3.613, 14.463], [-0.805, 2.252, 14.454], [-3.434, 6.776, 14.492], [-2.137, 4.524, 14.498], [0.212, 5.878, 14.482], [-5.801, 5.406, 14.492], [-3.962, 4.973, 16.451], [-0.299, 4.062, 16.465], [3.374, 3.145, 16.461], [-1.603, 6.329, 16.466], [-2.661, 2.696, 16.461], [1.012, 1.79, 16.459], [-3.442, 6.784, 18.434], [0.225, 5.873, 18.447], [-0.819, 2.245, 18.423], [-2.134, 4.512, 18.436], [1.542, 3.604, 18.436], [-5.806, 5.425, 18.44], [-3.963, 4.98, 20.387], [-0.303, 4.045, 20.385], [3.378, 3.159, 20.392], [-1.61, 6.334, 20.42], [-2.659, 2.691, 20.412], [1.018, 1.794, 20.421]]}}], "notes_on_the_results": {"notes": ["the search could add or remove atoms at the chemical potentials given, as if from a reservoir, and the interface energy includes what that gained; had the two crystals been their only source, with pure elements left over or the alloy's proportions shifted, the same cells would give 2.50 J/m², or less if those elements reacted in turn"]}, "run_times": ["structure search with the learned potential PET-MAD, 2 runs (74 to 123 atoms): 344 to 723 s each on 16 vCPUs (AMD EPYC).", "r²SCAN relaxation in our DFT code, 2 runs (74 to 123 atoms): 253 to 365 s each on 16 vCPUs (Intel Xeon).", "r²SCAN single point in our DFT code (74 atoms): 325 s on 16 vCPUs (Intel Xeon).", "r²SCAN single point in our DFT code (123 atoms): 216 s on 16 vCPUs (Intel Xeon)."]}